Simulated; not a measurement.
{"formula": "Zn2VO4", "space_group": "Imma", "property": "electric field gradients and quadrupole couplings", "method": {"name": "r²SCAN+U (U = 1 eV on V)", "program": "dft", "known_error": "In our tests on 74 crystals, none a known magnet or with a U, 83 quadrupole couplings lay typically 10% from the measured ones, but small ones can be far off, and in four salts with nearly degenerate d orbitals Fe's Mössbauer splittings were mostly 1.6 to 3 times too large."}, "notes": ["The gradients are for atoms at rest. Vzz is the tensor's principal value of largest size. A coupling is the size of eQVzz/h, for the isotope's tabulated quadrupole moment Q (Stone, IAEA, INDC(NDS)-0833, 2021). A site's number counts its element's sites in the structure's order.", "The gradients are those of the magnetic state, whose order, uneven filling of the orbitals or slight distortion can give a site a gradient or an asymmetry that the structure's symmetry forbids. Where it makes a site's atoms differ, the largest is given. An NQR line leaves out the hyperfine field of that order, which would split it.", "The remaining notes are on the crystal's structure and ground state.", "r²SCAN+U can choose the wrong magnetic order, or give one to a crystal that really has none.", "A U can give moments to a compound with one d electron that really has none, as it does the metal SrVO₃, and VO₂, whose ions really pair."], "caution": "The crystal's structure or ground state is in some doubt; see the notes after the results.", "structure": {"cell": {"a": 5.929, "b": 5.934, "c": 8.405}, "sites": [["Zn", "4a", 0, 0, 0], ["Zn", "4e", 0, 0.25, 0.6173], ["V", "4c", 0.25, 0.25, 0.25], ["O", "8h", 0, 0.0259, 0.2535], ["O", "8i", 0.2387, 0.25, 0.0271]], "relaxed_in": "r²SCAN+U (U = 1 eV on V)", "starting_structure": "a calculated one from the Materials Project"}, "values": {"sites": {"Zn1": {"Vzz_1e21_V_per_m2": 2.77, "asymmetry": 0.45, "isotope": "67Zn", "quadrupole_coupling_size_MHz": 8.16, "highest_NQR_line_MHz": 2.36}, "Zn2": {"Vzz_1e21_V_per_m2": 1.69, "asymmetry": 0.32, "isotope": "67Zn", "quadrupole_coupling_size_MHz": 4.97, "highest_NQR_line_MHz": 1.46}, "V": {"Vzz_1e21_V_per_m2": 4.84, "asymmetry": 0.78, "Vzz_axis": "at 31° to its shortest bond (to O)", "isotope": "51V", "quadrupole_coupling_size_MHz": 6.08, "highest_NQR_line_MHz": 1.22}, "O1": {"Vzz_1e21_V_per_m2": 2.52, "asymmetry": 0.61, "isotope": "17O", "quadrupole_coupling_size_MHz": 1.56, "highest_NQR_line_MHz": 0.44}, "O2": {"Vzz_1e21_V_per_m2": 2.09, "asymmetry": 0.29, "isotope": "17O", "quadrupole_coupling_size_MHz": 1.29, "highest_NQR_line_MHz": 0.381}}}, "ground_state": {"method": "r²SCAN+U", "program": "dft", "energy_above_hull_meV_per_atom": 20, "magnetic_order": "antiferromagnetic"}, "notes_on_the_results": {"notes": ["By Löwdin's projections, V's d orbitals hold 3.14 electrons, and dxy + dx²−y² − (dxz + dyz)/2 − dz² is +0.54, with z along the axis of Vzz. These counts move charge from anions to cations, so they compare only between sites with like neighbours, and to about 0.03 electron. A positive imbalance makes Vzz more positive, but uneven p orbitals, which aren't counted, often outweigh it.", "The remaining notes are on the crystal's structure and ground state.", "The electrons with a U may settle in several states, and this is the lowest that a search found in this cell."]}, "run_times": {"this_property": ["r²SCAN+U single point with electric field gradients (28 atoms, 192 k-points, spin-polarised): 51 s on 16 vCPUs (AMD EPYC).", "r²SCAN+U single point (28 atoms, 192 k-points, spin-polarised): 53 s on 16 vCPUs (AMD EPYC).", "Together these used 28 vCPU-minutes."]}}